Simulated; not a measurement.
{"formula": "DyAgSe2", "space_group": "I4_1md", "property": "surface energy and band edges", "of": {"face": "(1 0 3)", "terminations": ["Dy, with Se at 0.16 Å and Se at 0.99 Å beneath it as cut", "Dy, with Se at 0.19 Å and Ag at 0.48 Å beneath it as cut"]}, "method": {"name": "r²SCAN on a slab", "program": "our DFT code"}, "notes": ["The cut breaks 6.7 Ag–Se (2.84 to 2.91 Å) and 6.7 Dy–Se (2.83 to 2.88 Å) bonds per nm², for the two new faces together.", "The slab's two sides differ, so its energy and stress are their means, and any pair of numbers is in the order of the terminations.", "The slab is bare and stoichiometric. A learned potential (PET-OMat) chose its cut.", "The remaining notes are on the crystal's structure and ground state.", "A real form can lie above another if it is made at high pressure or temperature. DFT can also misrank two forms, as r²SCAN puts rutile above anatase, and hcp Co above bcc.", "Dy is calculated as trivalent, with its 4f electrons held in the core, so their moment and levels are left out. Its PAW file is pslibrary's, regenerated with an added f projector that was set by agreement with VASP.", "r²SCAN puts Cu's and Ag's filled d levels too high, so such a compound's gap is typically 0.6 to 1.1 eV too narrow, and can close."], "caution": "Some of these results are doubtful; see the notes after them.", "structure": {"cell": {"a": 5.655, "c": 12.314}, "sites": [["Ag", "4a", 0, 0, 0], ["Dy", "4a", 0, 0, 0.4644], ["Se", "4a", 0, 0, 0.2303], ["Se", "4a", 0, 0, 0.6951]], "relaxed_in": "r²SCAN", "starting_structure": "a calculated one from the Materials Project", "slab": {"atoms": 48, "thickness_A": 19.9, "surface_cell": {"a": 5.65, "b": 10.86, "gamma": 105.1}}}, "values": {"mean_surface_energy_J_per_m2": null, "ionisation_energy_eV": null, "electron_affinity_eV": null}, "ground_state": {"method": "r²SCAN", "program": "our DFT code", "energy_above_hull_meV_per_atom": 37, "magnetic_order_without_4f_moments": "none"}, "notes_on_the_results": {"notes": ["As cut, the slab has an electric field inside, from a polar cut or from charge that passes between its sides, and it wasn't relaxed. Another termination of this face needn't have one. Such a field tilts a slab's levels, and makes its energy depend on its thickness. So its figures are unreliable, and none is given as a value.", "The remaining notes are on the crystal's structure and ground state.", "The crystal lies 37 meV per atom above another structure of this formula, one built by analogy with a form of DyAgTe₂, in space group P-42_1m."], "on_the_method": {"known_error": "None applies, since it gives no value."}}, "run_times": {"this_property": ["The learned potential PET-OMat, first guess at the structure, which DFT may not use (8 atoms): 11 s on 4 vCPUs (AMD EPYC).", "The learned potential PET-OMat, screening and relaxations of candidate slabs, 5 runs (at most 128 atoms): from 53 s (1 face) to 7.2 min (13 faces) on 16 vCPUs, summing to 16 min.", "Our DFT code, r²SCAN single point, 16 runs: from 14 s (32 atoms, 16 k-points, cell with vacuum) to 13 min (48 atoms, 50 k-points, cell with vacuum) on 16 vCPUs, summing to 71 min.", "Our DFT code, r²SCAN single point, 10 runs: from 19 s (8 atoms, 80 k-points) to 4.9 min (8 atoms, 1,000 k-points) on 4 vCPUs (Intel Xeon), summing to 11 min.", "Our DFT code, r²SCAN relaxation in a fixed cell, 2 runs (6 k-points, cell with vacuum): 39 s (32 atoms, 6 steps) and 46 s (48 atoms, 8 steps) on 16 vCPUs.", "Our DFT code, r²SCAN single point with band energies (48 atoms, 8 k-points, bands at 18 k-points, cell with vacuum): 80 s on 16 vCPUs (AMD EPYC).", "Our DFT code, r²SCAN single point with band energies, 2 runs (8 atoms, bands at 1 k-point): 10 s (32 k-points) and 11 s (75 k-points) on 4 vCPUs (Intel Xeon).", "Our DFT code, HSE06 single point with band energies (8 atoms, 75 k-points, bands at 2 k-points): 45 s on 16 vCPUs (AMD EPYC).", "Our DFT code, HSE06 single point (32 atoms, 3 k-points, cell with vacuum): 6.8 min on 16 vCPUs (AMD EPYC).", "Together these used 27 vCPU-hours.", "These runs were for 8 cuts of its faces together."]}}